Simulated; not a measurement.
{"film": "amorphous In–Ga–Zn oxide (In:Ga:Zn = 2:1:1)", "defect": "an oxygen vacancy", "method": "Plane-wave PAW DFT in VASP 6.6.1, with the potentials In_d, Ga_d_GW, Zn, O and H, at 450 eV, in a periodic amorphous cell of about 72 metal atoms, made self-consistent at the one k-point (¼, ¼, ¼). Each run begins with a rough one in PBEsol, which in a charged cell gives a BRMIX warning, as it starts from neutral atoms. Every run is a single point at a structure that r²SCAN relaxed in our DFT code, in a cell that a learned potential had quenched. A defect's structure is a minimum from a search about one site. It needn't be the lowest there, nor its charge the stable one. The cell has one defect for about 100 O, and a uniform background cancels any charge. Its O are matched to the perfect film's by the least movement, which also names any vacant site, and a distance from the defect is from the nearest of that site and its H. r²SCAN and LAK are meta-GGAs, and HSE06 is a screened hybrid. A shift is a core electron's binding energy, as XPS sees it, less its element's mean in the perfect cell. An initial-state shift has no hole, and is that of the depth of r²SCAN's 1s level, for the metals too. A shift with the hole comes from the cost in total energy of taking an electron from one atom's O 1s, In 3d, Ga 2p or Zn 2p shell and out of the cell, while the valence electrons relax, without spin, and the atoms and the other core electrons are held. That cost less the 1s level's depth is set against its mean over eight O, or two atoms of that metal, drawn at random from the perfect cell, and the difference is added to the initial-state shift. A defect's cell is aligned with the perfect one on the levels of the half of the atoms that lie furthest from the defect. The atoms described are any hydroxyl's O, the nearest metal to any H on metal and, where electrons are trapped, the nearby metal or pair of metals whose spheres gain most s electrons in r²SCAN. Beside an H, those must also match the metals that hold the electrons in our DFT code. If that leaves no O or no metal, the most changed one is added, which is that within 4 Å whose 1s level the defect moves most, up or down. In, Ga and Zn count as bonded to O within 2.65, 2.35 and 2.5 Å, and to H within 2.45, 2.2 and 2.25, and H to O within 1.3.", "film's_making": "The film is modelled by 8 cubic, periodic and stoichiometric cells of 171 atoms, with no surface and no hydrogen of their own. A learned potential cooled each from a melt, at 10 K/ps from 1,900 to 700 K, at no pressure. r²SCAN relaxed the cells to zero pressure, though a cube keeps a shear stress of about 1 GPa, and aged them: it put a vacancy (neutral, and +2) or a proton at each O, or a hydride beside each metal atom, relaxed, undid that and relaxed again, and kept any form that was over 0.04 eV lower with no O–O or metal–metal bond. A wider search can still find lower ones. A sputtered or ALD film isn't made so, and its structure may differ.", "known_errors": "An initial-state shift can have the wrong sign beside a defect: in our first 450 or so defects, r²SCAN's hole added 0.4 to 1.0 eV at a hydroxyl, and took 0.3 to 1.0 eV from a metal with trapped electrons, 0.2 ± 0.1 from a hydride's metal and 0.1 ± 0.2 from an O beside a vacancy. Beside a charged defect that was alone, with no free carriers, the shifts would be roughly 0.2 eV higher for each positive charge and lower for each negative one, which can be 100% of them, and that isn't added. The few drawn atoms leave the zero of the shifts with a hole unsure by about 0.04 eV, or 8% of a shift of 0.5 eV. In five defects' cells, a cutoff of 600 eV or four k-points moved r²SCAN's shifts by at most 0.01 eV, or 2% of their mean size. Between gases, such shifts were within about 5% of those of PySCF with all electrons, though each metal had only two or three gases. No larger cell was tried, and no second code has repeated a film.", "lab_check": "Against hydroxyls' measured O 1s shifts in eight crystalline hydroxides and oxyhydroxides, r²SCAN's were 14% (0.16 eV) off on average, mostly too small, which passes our bar of 25%. LAK's and HSE06's were 12% off. In amorphous InGaZnO₄, ZnGa₂O₄ and ZnAl₂O₄, seven separations of O 1s from a metal's line, less the same in that metal's own oxide, were 92% (0.23 eV) off in r²SCAN, which misses that bar, though the sources themselves scatter by 0.1 to 0.3 eV. The shifts of metal–metal bonds in GaSe and InSe had the right sign and were 33% too small, but are too few for a test. No shift at a vacancy or a hydride was checked.", "series": "XPS shifts: oxygen vacancies in amorphous In–Ga–Zn oxide (In:Ga:Zn = 2:1:1)", "cell": {"name": "cell 6, site 99", "atoms_with_no_defect": "In36 Ga18 Zn18 O99", "side_Å": 13.0, "film's_density_g/cm³": 6.1}, "charge": "+2", "metals_about_the_vacant_site_in_the_perfect_film": "In2Ga", "atoms_within_4_Å_of_the_defect_or_described_below,_by_their_numbers_in_this_cell,_xyz_in_Å": "the vacant site: 0.00 0.00 0.00; In 8: -1.13 -1.41 -1.24; O 153: -2.55 0.11 -1.27; O 117: -0.31 -0.06 -2.85; Ga 36: -2.37 1.59 -0.24; O 124: 0.83 -2.30 -1.58; O 144: -2.09 1.56 1.56; O 122: -1.05 2.79 -0.88; Zn 58: 0.40 3.13 0.37; O 155: -1.26 -1.46 2.81; In 33: 3.29 0.77 -0.51; O 163: 3.16 -1.33 -0.10; O 95: 2.42 0.69 -2.34; O 94: 2.17 2.72 -0.22; O 105: -2.34 -2.68 -0.08; Ga 51: 2.24 -3.00 -0.28; O 160: 1.94 -1.39 2.92; In 21: 1.68 -1.05 -3.24; Ga 47: -0.73 1.62 -3.45", "atoms": [{"line": "O 1s of atom 153", "is": "the most changed O within 4 Å", "neighbours_(and_how_many_O_each_metal_has)": "Ga at 1.82 Å (4 O), Zn at 1.99 Å (4 O), In at 2.09 Å (5 O)", "from_the_defect_Å": 2.85, "in_the_perfect_film": "Ga at 1.86 Å (4 O), Zn at 1.92 Å (4 O), In at 2.14 Å (6 O)", "moved_from_there_Å": 0.2, "initial-state_shift_in_r²SCAN_eV": 0.22, "of_which_the_change_from_the_perfect_film_eV": 0.35, "shift_with_the_hole_eV": {"r²SCAN": 0.27, "LAK": 0.27, "HSE06": 0.28}}, {"line": "In 3d of atom 8", "is": "the most changed metal within 4 Å", "neighbours": "O at 2.09, 2.10, 2.16, 2.18 and 2.25 Å; nearest metal In at 3.09 Å", "from_the_defect_Å": 2.19, "in_the_perfect_film": "O at 2.14, 2.14, 2.16, 2.20, 2.21 and 2.34 Å; nearest metal Ga at 2.92 Å", "moved_from_there_Å": 0.13, "initial-state_shift_in_r²SCAN_eV": 0.55, "of_which_the_change_from_the_perfect_film_eV": 0.45, "shift_with_the_hole_eV": {"r²SCAN": 0.46, "LAK": 0.47, "HSE06": 0.53}}], "other_atoms_within_4_Å": {"columns": "the atom (and its neighbours), its distance from the defect in Å, its initial-state shift in r²SCAN, and the change in that from the perfect film, in eV", "rows": ["O 117 (In3Ga) 2.87 0.25 0.08", "Ga 36 (4 O) 2.87 -0.11 0.05", "O 124 (In3Ga) 2.92 0.43 0.04", "O 144 (InGaZn) 3.03 -0.36 -0.26", "O 122 (Ga2Zn) 3.11 0.69 0.33", "Zn 58 (3 O, was 4 O) 3.18 0.55 0.42", "O 155 (In2Ga) 3.41 -0.17 -0.26", "In 33 (5 O) 3.42 0.08 0.07", "O 163 (InGa2) 3.43 -0.23 0.09", "O 95 (In3, was In3Zn) 3.44 -0.08 -0.34", "O 94 (In3Zn) 3.48 0.17 -0.07", "O 105 (InZn2, was InZn3) 3.56 -0.01 0.03", "Ga 51 (5 O, was 4 O) 3.75 -0.11 0.01", "O 160 (In2Ga) 3.77 -0.28 -0.17", "In 21 (6 O) 3.80 0.29 0.10", "Ga 47 (4 O) 3.88 0.28 0.11"]}, "initial-state_shifts_in_r²SCAN_of_the_cell's_98_O": {"mean_change_from_the_perfect_film_of_the_11_within_4_Å_eV": -0.02, "greatest_eV": {"here": 0.98, "at_the_same_sites_in_the_perfect_film": 0.85}, "number_over_+0.8_eV": {"here": 1, "at_the_same_sites_in_the_perfect_film": 1}}, "rough_addition_to_the_shifts_beside_the_defect_if_it_were_alone,_with_no_background_or_free_carriers,_as_a_point_charge_in_the_film's_calculated_static_permittivity_eV": 0.37, "mean_seconds_for_one_hole_on_16_vCPUs,_with_the_last_two_starting_from_r²SCAN's_orbitals": {"the start in PBEsol": 246, "r²SCAN": 388, "LAK": 533, "HSE06": 2433}, "run_times": ["r²SCAN ground state, with core levels and field gradients, in VASP, 2 runs (170 to 171 atoms): 585 to 719 s each on 16 vCPUs (AMD EPYC).", "single points with a core hole in r²SCAN, then LAK, then HSE06, in VASP, 2 runs (170 atoms): 2,759 to 4,445 s each on 16 vCPUs (AMD EPYC).", "LAK ground state, with core levels and field gradients, in VASP (170 atoms): 668 s on 16 vCPUs (Intel Xeon).", "HSE06 ground state, with core levels and field gradients, in VASP (170 atoms): 1,996 s on 16 vCPUs (Intel Xeon)."]}